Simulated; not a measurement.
{"formula": "YCd4O(BO3)3", "space_group": "Cm", "property": "infrared spectrum", "method": {"name": "r²SCAN, from the harmonic vibrations at Γ and the Born charges", "program": "dft", "known_error": "In our tests of r²SCAN on 200 measured infrared and Raman lines of 41 crystals, half of the frequencies were within 1.6% and nine in ten within 7%, soft ones worst, but no intensity was compared with a measurement."}, "notes": ["By symmetry, the optical modes are 27A′ + 24A″, seen in both Raman and infrared spectra.", "Only a few kinds of bond are examined in naming a mode's motion, so it may also stretch others.", "The lines are at their harmonic, transverse frequencies. Stability away from Γ wasn't calculated. Intensities are areas, averaged over directions and for a mole of the formula as it's written. A relative one has the largest as 100. Brackets give the direction of the field that is absorbed. Only the main shares of the kinetic energy are given.", "The remaining notes are on the crystal's structure and ground state.", "The gap in r²SCAN is typically 20 to 30% too narrow, by our tests."], "caution": "Some of these results are doubtful; see the notes after them.", "structure": {"cell": {"a": 7.924, "b": 15.726, "c": 3.491, "beta": 99.99}, "sites": [["Y", "2a", 0.0006, 0, -0.0041], ["Cd", "4b", 0.1401, 0.3882, 0.3351], ["Cd", "4b", 0.2615, 0.184, 0.6337], ["B", "2a", 0.3693, 0, 0.7062], ["B", "4b", 0.4513, 0.3039, 0.0868], ["O", "2a", 0.195, 0, 0.5832], ["O", "2a", 0.8236, 0, 0.4231], ["O", "4b", 0.0879, 0.1417, 0.0681], ["O", "4b", 0.2901, 0.324, 0.8919], ["O", "4b", 0.4556, 0.0763, 0.7671], ["O", "4b", 0.476, 0.2323, 0.3129]], "relaxed_in": "r²SCAN", "starting_structure": "a measured one from the Crystallography Open Database"}, "values": {"infrared_active_lines": 51, "strongest_line_cm-1": 1232, "its_intensity_km_per_mol": 3248, "total_intensity_km_per_mol": 13350, "highest_polar_longitudinal_frequency_cm-1": 1351, "lines": [{"frequency_cm-1": 11, "symmetry": "A″ (∥ b)", "relative_intensity": 0, "raman_active": true, "kinetic_energy": "O 52%, Cd 33%"}, {"frequency_cm-1": 67, "symmetry": "A′ (⊥ b)", "relative_intensity": 1, "raman_active": true, "kinetic_energy": "Cd 79%, O 20%"}, {"frequency_cm-1": 74, "symmetry": "A″ (∥ b)", "relative_intensity": 0, "raman_active": true, "kinetic_energy": "Cd 88%"}, {"frequency_cm-1": 83, "symmetry": "A′ (⊥ b)", "relative_intensity": 0, "raman_active": true, "kinetic_energy": "Cd 81%"}, {"frequency_cm-1": 85, "symmetry": "A″ (∥ b)", "relative_intensity": 0, "raman_active": true, "kinetic_energy": "Cd 92%"}, {"frequency_cm-1": 100, "symmetry": "A′ (⊥ b)", "relative_intensity": 0, "raman_active": true, "kinetic_energy": "Y 66%, Cd 20%"}, {"frequency_cm-1": 104, "symmetry": "A″ (∥ b)", "relative_intensity": 0, "raman_active": true, "kinetic_energy": "Cd 84%"}, {"frequency_cm-1": 123, "symmetry": "A′ (⊥ b)", "relative_intensity": 1, "raman_active": true, "kinetic_energy": "Cd 57%, Y 21%, O 19%"}, {"frequency_cm-1": 125, "symmetry": "A″ (∥ b)", "relative_intensity": 0, "raman_active": true, "kinetic_energy": "Cd 89%"}, {"frequency_cm-1": 129, "symmetry": "A′ (⊥ b)", "relative_intensity": 3, "raman_active": true, "kinetic_energy": "Cd 60%, O 34%"}, {"frequency_cm-1": 139, "symmetry": "A″ (∥ b)", "relative_intensity": 0, "raman_active": true, "kinetic_energy": "O 51%, Cd 31%, Y 16%"}, {"frequency_cm-1": 175, "symmetry": "A″ (∥ b)", "relative_intensity": 7, "raman_active": true, "kinetic_energy": "Cd 50%, O 39%"}, {"frequency_cm-1": 178, "symmetry": "A′ (⊥ b)", "relative_intensity": 5, "raman_active": true, "kinetic_energy": "Cd 62%, O 32%"}, {"frequency_cm-1": 192, "symmetry": "A′ (⊥ b)", "relative_intensity": 1, "raman_active": true, "kinetic_energy": "Cd 49%, Y 31%, O 18%"}, {"frequency_cm-1": 198, "symmetry": "A″ (∥ b)", "relative_intensity": 13, "raman_active": true, "kinetic_energy": "O 51%, Cd 25%, Y 17%"}, {"frequency_cm-1": 208, "symmetry": "A′ (⊥ b)", "relative_intensity": 6, "raman_active": true, "kinetic_energy": "O 77%", "motion": "shifts BO₃ groups"}, {"frequency_cm-1": 210, "symmetry": "A″ (∥ b)", "relative_intensity": 4, "raman_active": true, "kinetic_energy": "O 72%", "motion": "shifts BO₃ groups"}, {"frequency_cm-1": 217, "symmetry": "A′ (⊥ b)", "relative_intensity": 10, "raman_active": true, "kinetic_energy": "O 72%, Cd 19%", "motion": "shifts BO₃ groups"}, {"frequency_cm-1": 230, "symmetry": "A′ (⊥ b)", "relative_intensity": 11, "raman_active": true, "kinetic_energy": "O 72%, Cd 16%", "motion": "stretches Cd–O"}, {"frequency_cm-1": 236, "symmetry": "A″ (∥ b)", "relative_intensity": 2, "raman_active": true, "kinetic_energy": "O 86%", "motion": "turns BO₃ groups"}, {"frequency_cm-1": 251, "symmetry": "A′ (⊥ b)", "relative_intensity": 15, "raman_active": true, "kinetic_energy": "O 77%", "motion": "stretches Cd–O"}, {"frequency_cm-1": 256, "symmetry": "A″ (∥ b)", "relative_intensity": 0, "raman_active": true, "kinetic_energy": "O 79%"}, {"frequency_cm-1": 275, "symmetry": "A′ (⊥ b)", "relative_intensity": 3, "raman_active": true, "kinetic_energy": "O 77%", "motion": "shifts BO₃ groups"}, {"frequency_cm-1": 275, "symmetry": "A″ (∥ b)", "relative_intensity": 11, "raman_active": true, "kinetic_energy": "O 86%", "motion": "turns BO₃ groups"}, {"frequency_cm-1": 299, "symmetry": "A′ (⊥ b)", "relative_intensity": 11, "raman_active": true, "kinetic_energy": "O 79%", "motion": "stretches Cd–O"}, {"frequency_cm-1": 304, "symmetry": "A″ (∥ b)", "relative_intensity": 0, "raman_active": true, "kinetic_energy": "O 81%", "motion": "shifts BO₃ groups"}, {"frequency_cm-1": 311, "symmetry": "A′ (⊥ b)", "relative_intensity": 8, "raman_active": true, "kinetic_energy": "O 76%, Y 17%", "motion": "stretches Y–O"}, {"frequency_cm-1": 314, "symmetry": "A″ (∥ b)", "relative_intensity": 3, "raman_active": true, "kinetic_energy": "O 84%", "motion": "stretches Cd–O"}, {"frequency_cm-1": 319, "symmetry": "A″ (∥ b)", "relative_intensity": 4, "raman_active": true, "kinetic_energy": "O 89%", "motion": "turns BO₃ groups"}, {"frequency_cm-1": 344, "symmetry": "A′ (⊥ b)", "relative_intensity": 1, "raman_active": true, "kinetic_energy": "O 92%", "motion": "turns BO₃ groups"}, {"frequency_cm-1": 380, "symmetry": "A′ (⊥ b)", "relative_intensity": 10, "raman_active": true, "kinetic_energy": "O 93%", "motion": "stretches Y–O"}, {"frequency_cm-1": 381, "symmetry": "A″ (∥ b)", "relative_intensity": 3, "raman_active": true, "kinetic_energy": "O 94%", "motion": "stretches Cd–O"}, {"frequency_cm-1": 465, "symmetry": "A′ (⊥ b)", "relative_intensity": 9, "raman_active": true, "kinetic_energy": "O 94%", "motion": "stretches Cd–O and Y–O"}, {"frequency_cm-1": 578, "symmetry": "A″ (∥ b)", "relative_intensity": 0, "raman_active": true, "kinetic_energy": "O 91%", "motion": "bends BO₃ groups"}, {"frequency_cm-1": 584, "symmetry": "A′ (⊥ b)", "relative_intensity": 0, "raman_active": true, "kinetic_energy": "O 91%", "motion": "bends BO₃ groups"}, {"frequency_cm-1": 591, "symmetry": "A″ (∥ b)", "relative_intensity": 1, "raman_active": true, "kinetic_energy": "O 90%", "motion": "bends BO₃ groups"}, {"frequency_cm-1": 602, "symmetry": "A′ (⊥ b)", "relative_intensity": 2, "raman_active": true, "kinetic_energy": "O 89%", "motion": "bends BO₃ groups"}, {"frequency_cm-1": 615, "symmetry": "A″ (∥ b)", "relative_intensity": 0, "raman_active": true, "kinetic_energy": "O 91%", "motion": "bends BO₃ groups"}, {"frequency_cm-1": 621, "symmetry": "A′ (⊥ b)", "relative_intensity": 0, "raman_active": true, "kinetic_energy": "O 91%", "motion": "bends BO₃ groups"}, {"frequency_cm-1": 716, "symmetry": "A″ (∥ b)", "relative_intensity": 2, "raman_active": true, "kinetic_energy": "B 77%, O 22%", "motion": "bends BO₃ groups"}, {"frequency_cm-1": 718, "symmetry": "A′ (⊥ b)", "relative_intensity": 9, "raman_active": true, "kinetic_energy": "B 76%, O 24%", "motion": "bends BO₃ groups"}, {"frequency_cm-1": 725, "symmetry": "A′ (⊥ b)", "relative_intensity": 5, "raman_active": true, "kinetic_energy": "B 78%, O 22%", "motion": "bends BO₃ groups"}, {"frequency_cm-1": 925, "symmetry": "A″ (∥ b)", "relative_intensity": 0, "raman_active": true, "kinetic_energy": "O 99%", "motion": "stretches B–O symmetrically"}, {"frequency_cm-1": 929, "symmetry": "A′ (⊥ b)", "relative_intensity": 0, "raman_active": true, "kinetic_energy": "O 99%", "motion": "stretches B–O symmetrically"}, {"frequency_cm-1": 947, "symmetry": "A′ (⊥ b)", "relative_intensity": 0, "raman_active": true, "kinetic_energy": "O 99%", "motion": "stretches B–O symmetrically"}, {"frequency_cm-1": 1223, "symmetry": "A′ (⊥ b)", "relative_intensity": 76, "raman_active": true, "kinetic_energy": "B 74%, O 26%", "motion": "stretches B–O antisymmetrically"}, {"frequency_cm-1": 1232, "symmetry": "A″ (∥ b)", "relative_intensity": 100, "raman_active": true, "kinetic_energy": "B 75%, O 25%", "motion": "stretches B–O antisymmetrically"}, {"frequency_cm-1": 1253, "symmetry": "A′ (⊥ b)", "relative_intensity": 60, "raman_active": true, "kinetic_energy": "B 74%, O 26%", "motion": "stretches B–O antisymmetrically"}, {"frequency_cm-1": 1267, "symmetry": "A″ (∥ b)", "relative_intensity": 3, "raman_active": true, "kinetic_energy": "B 74%, O 26%", "motion": "stretches B–O antisymmetrically"}, {"frequency_cm-1": 1303, "symmetry": "A′ (⊥ b)", "relative_intensity": 9, "raman_active": true, "kinetic_energy": "B 71%, O 28%", "motion": "stretches B–O antisymmetrically"}, {"frequency_cm-1": 1339, "symmetry": "A″ (∥ b)", "relative_intensity": 0, "raman_active": true, "kinetic_energy": "B 70%, O 30%", "motion": "stretches B–O antisymmetrically"}]}, "ground_state": {"method": "r²SCAN", "program": "dft", "energy_above_hull_meV_per_atom": 5, "magnetic_order": "none"}, "notes_on_the_results": {"notes": ["The Born charges, as means over directions and each element's atoms, are 3.84 for Y, 2.45 for Cd, 2.07 for B and −1.98 for O. A line's dipole needn't follow from the mean Born charges, since their principal values run from 0.34 to 3.15 for B and from −3.13 to −1.36 for O.", "The polar mode at 11 cm⁻¹ is so soft that a small error in the forces would move it far.", "The lowest vibration at Γ, at 11 cm⁻¹, is too near zero to tell whether the crystal would distort.", "The stiffness against its softest strain is too small, or too uncertain, to tell whether the structure is mechanically stable."]}, "run_times": {"this_property": ["r²SCAN DFPT Γ-point phonons, permittivity and Born charges with their ground state (18 atoms, 81 k-points, further k-points of its own for the field's response): 50 s on 16 vCPUs (AMD EPYC)."]}}